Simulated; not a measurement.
{"formula": "C10H18O7", "space_group": "P2_1", "property": "effective masses", "method": {"name": "r²SCAN+rVV10 without spin–orbit coupling or phonons, as the bare bands' conductivity masses, averaged over each edge's carriers at 300 K", "program": "The DFT code and BoltzTraP2 26.3.1"}, "notes": ["A carrier's mass is the harmonic mean over directions.", "The distance to the next band is the least at one k-point, among the states within 0.1 eV of the edge.", "A density-of-states mass gives the effective density of states at 300 K, and can lie under the conductivity mass where a band isn't parabolic.", "Values are capped at 50 mₑ. A heavier mass is only rough, and the interpolation's noise can make it far too light.", "Coordinates of k are in the reciprocal axes of the conventional cell.", "The remaining notes are on the crystal's structure and ground state.", "In a crystal of molecules, the gap in r²SCAN+rVV10 was typically 35 to 45% narrower than by G₀W₀ in our tests."], "caution": "Some of these results are doubtful; see the notes after them.", "structure": {"cell": {"a": 5.622, "b": 7.817, "c": 12.92, "beta": 88.7}, "sites": [["C", "2a", -0.0002, 0, 0.115], ["C", "2a", 0.0536, 0.2354, 0.2242], ["C", "2a", 0.1623, 0.2003, 0.6781], ["C", "2a", 0.1526, 0.4362, 0.9733], ["C", "2a", 0.1579, 0.7431, 0.4377], ["C", "2a", 0.21, 0.3249, 0.7636], ["C", "2a", 0.2358, 0.8528, 0.5262], ["C", "2a", 0.369, 0.2473, 0.8456], ["C", "2a", 0.3948, 0.3801, 0.9314], ["C", "2a", 0.4291, 0.7707, 0.5898], ["H", "2a", -0.0305, 0.3567, 0.2437], ["H", "2a", 0.0389, 0.1018, 0.7047], ["H", "2a", 0.0609, 0.327, 1.0089], ["H", "2a", 0.0775, 0.8851, 0.5726], ["H", "2a", 0.075, 0.1586, 0.2943], ["H", "2a", 0.1079, 0.0973, 0.9006], ["H", "2a", 0.1824, 0.0233, 0.0876], ["H", "2a", 0.2285, 0.2594, 0.1879], ["H", "2a", 0.2676, 0.6581, 0.0251], ["H", "2a", 0.2988, 0.4389, 0.7317], ["H", "2a", 0.2992, 0.9739, 0.4927], ["H", "2a", 0.3293, 0.1445, 0.6499], ["H", "2a", 0.3755, 0.6427, 0.6149], ["H", "2a", 0.416, 0.9067, 0.9434], ["H", "2a", 0.405, 0.2607, 0.4552], ["H", "2a", 0.4818, 0.4927, 0.8966], ["H", "2a", 0.4643, 0.8479, 0.6581], ["H", "2a", 0.4553, 0.721, 0.1891], ["O", "2a", 0.0172, 0.8726, 0.1923], ["O", "2a", 0.0603, 0.2905, 0.5925], ["O", "2a", 0.0992, 0.6521, 0.8465], ["O", "2a", 0.1727, 0.5608, 0.0523], ["O", "2a", 0.2792, 0.0879, 0.8822], ["O", "2a", 0.272, 0.6277, 0.3986], ["O", "2a", 0.4645, 0.8123, 0.9885]], "relaxed_in": "r²SCAN+rVV10", "starting_structure": "a measured one from the Crystallography Open Database"}, "values": {"electron_mass_mₑ": 8.8, "electron_masses_by_direction_mₑ": {"along b": 4.5, "along a": 9.7, "along c": "over 50"}, "electron_density_of_states_mass_mₑ": 5.7, "effective_density_of_conduction_states_at_300_K_per_cm3": 3.4e+20, "conduction_bottom_at": "zone-boundary point k = (0, 0, 0.5)", "distance_to_the_next_conduction_band_eV": 0.03, "hole_mass_mₑ": 30, "hole_masses_by_direction_mₑ": {"along b": 14, "along a": 36, "normal to the ab plane": "over 50"}, "hole_density_of_states_mass_mₑ": 17, "effective_density_of_valence_states_at_300_K_per_cm3": 1.8e+21, "valence_top_at": "zone-boundary point k = (0.5, 0, 0)", "distance_to_the_next_valence_band_eV": 0.0}, "ground_state": {"method": "r²SCAN+rVV10", "program": "dft", "energy_above_hull_meV_per_atom": 193, "magnetic_order": "none"}, "notes_on_the_results": {"notes": ["Electrons, whose edge lies at the zone-boundary point k = (0, 0, 0.5): 4.47 mₑ along b, 9.68 along a and 64 along c, with a harmonic mean of 8.76. Their density-of-states mass, with all bands and valleys, is 5.72 mₑ. At the edge's own wavevector, the next band lies 0.16 eV higher. Among the states within 0.1 eV of the edge, that vertical distance falls to about 0.03 eV.", "Holes, whose edge lies at the zone-boundary point k = (0.5, 0, 0): 13.9 mₑ along b, 35.6 along a and over 990 normal to the ab plane, with a harmonic mean of 29.6. Their density-of-states mass, with all bands and valleys, is 17.0 mₑ. At the edge's own wavevector, the next band lies 0.15 eV lower. Among the states within 0.1 eV of the edge, that vertical distance falls to zero.", "HSE06 puts the valence top near k = (0.33, 0, 0), so the holes' masses may differ from these.", "The remaining notes are on the crystal's structure and ground state.", "Its volume ends 8% smaller than in the measured structure from which it began. The calculation leaves out thermal and zero-point expansion."], "on_the_method": {"known_error": "We have no test on crystals of molecules or on bands as narrow as its electrons' and holes', whose masses depend strongly on the functional, and whose real carriers often hop as small polarons."}}, "run_times": {"this_property": ["r²SCAN+rVV10 single point with band energies, 6 runs (70 atoms, 16 k-points): from 16 s (bands at 1 k-point) to 4.1 min (bands at 320 k-points) on 16 vCPUs, summing to 12 min.", "BoltzTraP2, band interpolation and Boltzmann transport (70 atoms, 6 bands, 292 irreducible k-points): 3 s on 4 vCPUs (AMD EPYC).", "Together these used 3.1 vCPU-hours."]}}